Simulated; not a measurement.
{"formula": "CaAlSiO4(OH)", "space_group": "P2_12_12_1", "property": "lattice thermal conductivity", "of": {"temperature_K": 600}, "method": {"name": "the phonons' Boltzmann equation with three-phonon, four-phonon and isotope scattering, and wave-like tunnelling between branches, on forces from r²SCAN", "program": "The DFT code, phono3py 4.13 and FourPhonon 1.3, with our own scripts for the force constants", "known_error": "In our test of r²SCAN near 300 K on 44 crystals that are bonded in three dimensions, it lay typically 13% above single crystals' measured values and 50% above polycrystals', and one in ten was off by a factor of 2. None of those was a metal or a magnet, or held hydrogen."}, "notes": ["The conductivity is a mean over directions, for the perfect lattice as it is at 0 K, whether or not that survives to this temperature.", "The force constants were fitted to the forces in 70 randomly displaced supercells, with Born charges found by perturbation theory with r²SCAN.", "The strongest bonds set the cubic forces' share, which says little of a loosely held atom.", "The carriers' medians are weighted by the heat that each mode carries, and that of the free path needn't be the product of the other two. These medians follow whichever modes still carry the heat, so more scattering can raise them.", "Branches are counted from the lowest at each wavevector.", "The phonons' mesh has 175 wavevectors, and a listed mode's share of the heat is that of all its equivalent wavevectors together. The modes nearest Γ also stand for the longer waves that the mesh misses, so their shares, and those of the lowest frequencies, depend on the mesh.", "Tunnelling between branches is in the conductivity, and is left out of the shares of the heat and of the medians.", "Hydrogen's zero-point motion is large, and its effect on the force constants is left out. In our test, r²SCAN gave LiH 1.5 times its measured conductivity, and NaH 3 times a pressed pellet's.", "An element's sites are numbered in the order in which the structure lists them.", "Wavevectors q are in the reciprocal axes of the conventional cell.", "The remaining notes are on the crystal's structure and ground state.", "The gap in r²SCAN is typically 20 to 30% too narrow, by our tests."], "structure": {"cell": {"a": 5.68, "b": 7.048, "c": 8.529}, "sites": [["Ca", "4a", 0.0297, 0.1376, 0.3361], ["Al", "4a", 0.243, 0.2612, 0.9951], ["H", "4a", 0.0189, 0.9777, 0.0081], ["Si", "4a", 0.0124, 0.6192, 0.8099], ["O", "4a", 0.0046, 0.1039, 0.0652], ["O", "4a", 0.0101, 0.9286, 0.5715], ["O", "4a", 0.0726, 0.7878, 0.9316], ["O", "4a", 0.2322, 0.1475, 0.79], ["O", "4a", 0.2417, 0.6122, 0.6924]], "relaxed_in": "r²SCAN", "starting_structure": "a measured one from the Crystallography Open Database"}, "values": {"conductivity_W_per_m_K": 4.3, "conductivity_by_axis_W_per_m_K": {"a": 4.3, "b": 3.6, "c": 5.0}, "isotopically_pure_conductivity_W_per_m_K": 4.3, "conductivity_in_100_nm_grains_W_per_m_K": 3.6, "conductivity_by_axis_within_one_100_nm_grain_W_per_m_K": {"a": 3.6, "b": 3.1, "c": 4.2}, "frequency_below_which_heat_is_carried_in_100_nm_grains_cm-1": {"50%": 105, "90%": 303}, "percent_of_heat_by_the_lowest_three_branches_in_100_nm_grains": 68, "lattice_thermal_diffusivity_mm2_per_s": 1.2, "isochoric_heat_capacity_MJ_per_m3_K": 3.62, "heat_carriers": {"median_free_path_nm": 15, "median_speed_km_per_s": 4.7, "median_lifetime_ps": 2.8, "percent_of_heat_capacity_that_carries_half_the_heat": 0.53}, "frequency_below_which_heat_is_carried_cm-1": {"50%": 102, "90%": 268}, "percent_of_heat_by_frequency_cm-1": {"0 to 50": 11, "50 to 100": 37, "100 to 150": 30, "150 to 200": 8, "200 to 250": 4, "250 to 300": 3, "300 to 350": 1, "350 to 400": 1, "400 to 450": 1, "450 to 500": 1, "over 500": 4}, "percent_of_heat_by_branch": {"1": 21, "2": 28, "3": 24, "4": 4, "5": 4, "6": 1, "7 to 108": 17}, "modes_that_carry_the_most_heat": [{"branch": 3, "at": "q = (0, 0, 1/5)", "equivalent_wavevectors": 2, "frequency_cm-1": 78, "speed_km_per_s": 9.8, "lifetime_ps": 7.7, "percent_of_heat": 5.0}, {"branch": 3, "at": "q = (1/7, 0, 1/5)", "equivalent_wavevectors": 4, "frequency_cm-1": 104, "speed_km_per_s": 8.8, "lifetime_ps": 4.6, "percent_of_heat": 4.4}, {"branch": 2, "at": "q = (1/7, 1/5, 0)", "equivalent_wavevectors": 4, "frequency_cm-1": 66, "speed_km_per_s": 4.8, "lifetime_ps": 12, "percent_of_heat": 4.0}, {"branch": 1, "at": "q = (1/7, 1/5, 1/5)", "equivalent_wavevectors": 8, "frequency_cm-1": 76, "speed_km_per_s": 4.8, "lifetime_ps": 6.2, "percent_of_heat": 3.4}, {"branch": 3, "at": "q = (1/7, 0, 0)", "equivalent_wavevectors": 2, "frequency_cm-1": 73, "speed_km_per_s": 8.3, "lifetime_ps": 6.1, "percent_of_heat": 3.1}, {"branch": 2, "at": "q = (1/7, 0, 0)", "equivalent_wavevectors": 2, "frequency_cm-1": 44, "speed_km_per_s": 5.2, "lifetime_ps": 15, "percent_of_heat": 3.0}, {"branch": 2, "at": "q = (0, 0, 1/5)", "equivalent_wavevectors": 2, "frequency_cm-1": 41, "speed_km_per_s": 5.1, "lifetime_ps": 16, "percent_of_heat": 2.7}, {"branch": 3, "at": "q = (1/7, 1/5, 1/5)", "equivalent_wavevectors": 8, "frequency_cm-1": 123, "speed_km_per_s": 7.4, "lifetime_ps": 2.0, "percent_of_heat": 2.7}], "heat_capacity_weighted_anharmonic_linewidth_percent_of_frequency": 3.1, "cubic_forces_at_classical_thermal_displacements_percent_of_harmonic": 19, "four_phonon_percent_of_heat_carrying_phonons_scattering": 8, "tunnelling_percent_of_conductivity": 23}, "ground_state": {"method": "r²SCAN", "program": "dft", "energy_above_hull_meV_per_atom": 0, "magnetic_order": "none"}, "notes_on_the_results": {"notes": ["The conductivity would be 8% higher without four-phonon scattering, and unchanged in the relaxation-time approximation.", "Our own correction for the longest sound waves, which phono3py's mesh samples poorly, gives 14% of the conductivity.", "The grains' walls are taken to scatter every phonon. The conductivity in grains includes 0.98 W/(m K) of tunnelling, which was calculated again with the walls' scattering added to the modes' widths. The values by axis within one grain include tunnelling.", "Tunnelling isn't calculated again for the mean values without four-phonon scattering and with one isotope of each element, but is held at 0.98 W/(m K).", "By the fitted force constants, the lowest optical mode at Γ is 144 cm⁻¹, with 39% of its kinetic energy on O (12% on O3 and 10% on O4), 38% on Ca and 20% on Si; and the lowest mode of the waves that double the cell, at q = (0, 0, 1/2), is 91 cm⁻¹, moving the atoms mostly along b, with 42% of its kinetic energy on O (10% on O3), 29% on Ca, 15% on Al and 14% on Si. A mode can be low because its atoms are heavy, so these shares needn't show which atom is held most loosely.", "A separate calculation of its harmonic spectrum, by frozen waves, found no imaginary mode at its own wavevectors."]}, "run_times": {"this_property": ["Drawing of randomly displaced supercells: 7 s on 4 vCPUs (Intel Xeon).", "r²SCAN single point, 74 runs: from 9 s (108 atoms, 4 k-points) to 38 s (180 atoms, 6 k-points) on 16 vCPUs (AMD EPYC), summing to 21 min.", "r²SCAN DFPT permittivity and Born charges with their ground state (36 atoms, 24 k-points, further k-points of its own for the field's response): 19 s on 16 vCPUs (AMD EPYC).", "phono3py and FourPhonon, phonon Boltzmann transport with three-phonon scattering and randomly sampled four-phonon processes, after a fit of force constants to given forces (36 atoms, 175 three-phonon q-points): 17 min on 16 vCPUs (AMD EPYC).", "Together these used 10 vCPU-hours."]}}